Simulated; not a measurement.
{"material": "amorphous Ca₃₆Al₃₃Si₃₁ oxide", "nominal_atomic_percent": {"Al": 13.33, "Ca": 14.55, "O": 59.6, "Si": 12.53}, "how_its_cells_were_made": "The learned potential PET-MAD-S 1.6 cooled 6 melts of about 103 atoms (starting temperature 3900 to 4100 K) at 86 to 91 K/ps, with its pressure corrected to DFT's, to 45% of their starting temperature, and then to 300 K in a few ps. VASP, in r²SCAN+rVV10 without spin, then relaxed each glass's atoms and volume at 0 K. Springs kept the hot anions from pairing. So fast a quench leaves more disorder than a real glass has, and the composition may really crystallise or unmix.", "cell": "Number 5 of 6. One cell's values scatter about the glass's.", "atoms_in_the_cell": {"Al": 14, "Ca": 15, "O": 62, "Si": 13}, "structure": {"method": "A learned potential's quench, last relaxed in r²SCAN+rVV10 by our DFT code.", "cubic_cell_side_angstrom": 11.252, "positions_angstrom": {"Al": [[2.79, 5.9, 10.24], [8.45, 0.37, 2.07], [6.52, 10.04, 6.8], [11.12, 4.21, 5.88], [8.05, 4.39, 3.42], [6.5, 9.4, 3.58], [1.65, 3.51, 8.58], [6.65, 6.86, 6.92], [9.22, 6.72, 10.94], [10.5, 7.3, 6.0], [8.1, 0.37, 8.66], [2.01, 4.77, 4.16], [11.16, 10.84, 0.23], [4.57, 2.64, 9.15]], "Ca": [[1.11, 9.84, 8.01], [7.45, 3.82, 0.38], [10.89, 5.34, 2.25], [10.52, 5.21, 8.99], [4.1, 8.78, 9.78], [5.48, 5.46, 4.27], [6.45, 6.85, 1.33], [3.4, 5.85, 7.26], [8.02, 9.48, 11.03], [2.76, 8.08, 2.28], [1.37, 1.49, 5.94], [3.81, 10.62, 4.63], [6.85, 1.57, 5.11], [2.67, 0.74, 11.04], [9.86, 8.82, 2.61]], "O": [[1.72, 0.18, 4.1], [2.77, 3.19, 4.43], [9.34, 8.13, 4.82], [1.32, 3.64, 6.82], [0.31, 4.77, 4.3], [2.74, 1.71, 2.19], [10.99, 6.78, 10.65], [6.15, 10.14, 5.1], [7.46, 1.44, 1.05], [6.93, 4.92, 2.24], [6.12, 5.41, 10.86], [9.02, 5.95, 3.52], [0.5, 7.9, 1.63], [4.78, 1.48, 3.97], [2.08, 5.19, 2.44], [10.39, 2.66, 5.27], [7.75, 6.26, 5.73], [3.29, 4.77, 0.19], [6.76, 6.13, 8.45], [0.18, 1.93, 2.9], [8.95, 10.09, 8.91], [0.22, 0.71, 7.77], [5.66, 2.38, 10.55], [10.25, 8.32, 7.44], [9.45, 3.51, 2.78], [0.24, 0.85, 10.38], [7.4, 0.26, 7.08], [7.0, 0.13, 10.05], [2.3, 7.93, 7.03], [2.22, 7.44, 10.88], [0.36, 9.37, 10.61], [6.95, 7.68, 3.64], [9.22, 1.6, 9.06], [5.05, 9.94, 7.77], [4.93, 4.25, 8.6], [3.0, 8.58, 4.41], [5.13, 0.24, 0.68], [10.47, 5.64, 6.68], [1.1, 11.15, 1.47], [4.34, 3.78, 2.49], [2.7, 6.06, 5.12], [0.04, 3.09, 9.09], [7.48, 8.55, 7.3], [8.69, 7.69, 1.01], [8.97, 1.11, 3.58], [2.93, 11.21, 6.65], [2.84, 2.52, 9.41], [4.35, 6.38, 2.16], [5.14, 6.65, 6.19], [9.62, 10.75, 1.04], [9.15, 5.01, 10.89], [7.7, 10.14, 2.58], [5.0, 9.58, 2.66], [3.05, 10.7, 9.19], [1.8, 5.2, 9.01], [4.25, 6.54, 9.39], [4.79, 1.3, 8.05], [8.69, 7.65, 9.52], [3.35, 9.68, 0.64], [7.1, 3.68, 4.65], [0.61, 7.71, 5.02], [5.83, 8.94, 0.19]], "Si": [[3.95, 11.17, 7.9], [2.19, 7.65, 5.43], [6.32, 1.06, 11.18], [8.88, 8.62, 8.25], [10.84, 1.52, 9.02], [8.24, 7.02, 4.43], [5.6, 5.54, 9.38], [3.74, 2.48, 3.31], [3.56, 5.03, 1.73], [10.07, 2.32, 3.7], [4.87, 9.91, 1.07], [0.7, 7.91, 0.01], [1.4, 0.87, 2.71]]}}, "density": {"method": "The volume that VASP's r²SCAN+rVV10 gave after the learned potential's quench.", "known_error": "It was 4% from the measured density (root mean square) in 45 oxide glasses and dense films.", "g_per_cm3": 2.72}, "thermal_conductivity": {"method": "Calculated by the harmonic theory of Allen and Feldman, in r²SCAN+rVV10 without spin, by our plane-wave PAW DFT code. That relaxed the cell's atoms again at its volume, to 0.003 eV/Å, and found its force constants by perturbation theory, at 500 eV and Γ. They were interpolated to 4×4×4 wavevectors, with the long-ranged forces of the Born charges. A mode's diffusivity sums its couplings to the others by the heat flux, and we gave that sum's delta function a Gaussian's standard deviation of 1.2 meV, which is four spacings of the lower half of the modes. The modes have Bose–Einstein statistics, and the structure is frozen at every temperature. Anharmonicity, the long free paths of sound waves, any electrons' heat and a film's interfaces are left out.", "known_error": "It usually reads low, and it failed its check on films. For about 55 bulk oxide glasses at room temperature, it gave a median 0.8 of the measured value, and 0.65 to 1.1 for eight in ten. About a quarter of those were measured as diffusivities, which we multiplied by our own heat capacities. For 19 oxide and nitride films the median was 0.8 too, but that range was 0.5 to 1.6, and it predicted the changes between one laboratory's films no better than assuming none. In–Zn and In–Ga–Zn oxides read 0.45 to 0.75, and no oxide of Hf or Zr could be checked. Other temperatures are nearly unchecked, and the cold values can be much lower still, as Si₃N₄'s was at 100 K.", "cautions": ["Some of these results are doubtful; see the notes after them."], "at_300_k_w_per_m_k": 0.866, "along_x_y_and_z_at_300_k_w_per_m_k": [0.883, 0.844, 0.87], "by_temperature_w_per_m_k": {"100 K": 0.457, "150 K": 0.625, "200 K": 0.736, "250 K": 0.812, "300 K": 0.866, "400 K": 0.936, "500 K": 0.977, "600 K": 1.0}, "notes_on_the_results": {"cautions": ["In this cell, some interpolated modes away from Γ are imaginary, and are left out."]}}, "dielectric_response": {"method": "Perturbation theory in r²SCAN+rVV10 by our DFT code, on a shifted 2×2×2 mesh, with the ions' part from the harmonic modes at Γ. One soft mode can dominate that part in a cell.", "known_error": "These weren't themselves checked against measurements. In 356 oxide cells both constants were a median 2% above those of a method in VASP, whose static constant erred by about 25% against measured oxides. That one was 1.6 to 1.8 times too high for five of nine films with much La or Zr, and only 0.4 to 0.6 of the four highest measured constants, those of Nb₂O₅, SrTa₂O₆, LaLuO₃ and a bismuth borate.", "electronic_dielectric_constant": 2.61, "static_dielectric_constant": 8.02, "mean_born_charges_e": {"Al": 2.55, "Ca": 2.34, "O": -1.77, "Si": 2.99}}, "run_times": ["r²SCAN+rVV10 relaxation, perturbation theory with a field and Allen–Feldman sums in our DFT code (104 atoms): 473 s on 16 vCPUs (AMD EPYC)."]}